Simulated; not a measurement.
{"formula": "SrRh2Ga5", "space_group": "Immm", "property": "plasma frequency and Fermi velocity", "method": {"name": "r²SCAN", "program": "The DFT code and BoltzTraP2 26.3.1", "known_error": "In our tests on 28 metals, its plasma frequencies missed the measured ones by 13% in the median and were mostly too high, most of all in the magnets Fe and FeSn, at 1.7 and 2.6 times the measured."}, "notes": ["BoltzTraP2 interpolated the bands from 244 irreducible k-points. The sums over the Fermi surface are at 300 K, without spin–orbit coupling. The plasma frequency is Drude's, unscreened. All electrons are taken to have one mean free path λ, which isn't calculated. Correlations that make electrons heavier are left out."], "structure": {"cell": {"a": 4.064, "b": 7.094, "c": 10.261}, "sites": [["Sr", "2a", 0, 0, 0], ["Rh", "4j", 0.5, 0, 0.2688], ["Ga", "2d", 0.5, 0, 0.5], ["Ga", "8l", 0, 0.1953, 0.3485]], "relaxed_in": "r²SCAN", "starting_structure": "a calculated one from the Alexandria database"}, "values": {"plasma_frequency_eV": 4.82, "rms_fermi_velocity_1e5_m_per_s": 6.28, "resistivity_times_mean_free_path_1e-16_ohm_m2": 13.8, "lowest_plasma_frequency_eV": 4.25, "highest_plasma_frequency_eV": 5.54, "resistivity_times_mean_free_path_along_best_axis_1e-16_ohm_m2": 10.9, "resistivity_times_mean_free_path_along_worst_axis_1e-16_ohm_m2": 17.3}, "ground_state": {"method": "r²SCAN", "program": "dft", "energy_above_hull_meV_per_atom": 36, "magnetic_order": "none"}, "notes_on_the_results": {"notes": ["The plasma frequency is 5.54 eV along a, 4.57 along c and 4.25 along b, with a root mean square of 4.82. On their own k-mesh, these sums have 0.42 states per eV and atom at the Fermi level.", "The resistivity times λ is 10.9 × 10⁻¹⁶ Ω m² along a, 14.6 along c and 17.3 along b, with a harmonic mean of 13.8."]}, "run_times": {"this_property": ["r²SCAN single point with band energies (8 atoms, 288 k-points, bands at 98 k-points): 16 s on 4 vCPUs (AMD EPYC).", "r²SCAN single point with band energies, 2 runs (8 atoms, 288 k-points): 10 s (bands at 244 k-points) and 14 s (bands at 320 k-points) on 16 vCPUs (AMD EPYC).", "BoltzTraP2, band interpolation and Boltzmann transport, 2 runs (8 atoms, 6 bands): 8 s (244 irreducible k-points) and 9 s (98 irreducible k-points) on 4 vCPUs (AMD EPYC).", "Together these used 8.6 vCPU-minutes."]}}